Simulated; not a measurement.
{"formula": "Y3Co2In", "space_group": "P4/mmm", "property": "orbital make-up of the electronic states", "method": {"name": "r²SCAN, with Löwdin's projections of the states", "program": "our DFT code", "known_error": "In our tests on 61 crystals, our DFT code and VASP agreed within 0.05 eV on a centre and 1 point on a share nine times in ten, but another choice of orbitals often changes a share by 10 to 60% of itself, and typically moves a centre by 0.1 eV, or by 0.3 for an early metal's d and 0.7 for a metal's p."}, "notes": ["Our DFT code projects the states on free atoms' orbitals, made orthogonal by Löwdin's method, and our own script averages over energy, so counts and shares are approximate.", "A shell's centre is the mean energy of the middle 80% of its filled states, over all its element's atoms, and its marks are the means around their 10% and 90% points. Its count includes its share of the bonds, so a formally empty shell has one too.", "Energies are from the Fermi level, and states are counted down to −12 eV, or −17 for Y 4d, In 5s and In 5p. A shell may have gaps between its marks, so its centre is a mean and needn't be a level. Weight in a distant band can pull a mark far out, and the centre too.", "Densities of states are of both spins, and are converged to about 5%, except beside narrow peaks and in dips. Those at the Fermi level are averaged over about 0.1 eV, so beside a steep edge they take in its tail.", "The rest of the states lies in shells that aren't named, such as most elements' outer s, or in no orbital, as between the atoms. Most metals' empty p shells aren't projected on, so their neighbours' counts and shares take in part of that weight.", "The d shell of Y is wide enough to take in part of the neighbours' states, so its weight in the filled states and at the Fermi level can be too high.", "These states are calculated without spin–orbit coupling, which would split In 5p.", "The remaining notes are on the crystal's structure and ground state.", "r²SCAN puts the magnetic metals Cr, Fe and Co too low in energy beside many of their compounds, so one that has been made can seem unstable, most of all where that element is among its competing phases.", "r²SCAN can give a metal moments that are too large, or that the real one lacks, and can choose the wrong order."], "values": {"filled_shells": {"Y 4d": {"electrons_per_atom": 2.2, "centre_eV": -1.75, "lower_mark_eV": -3.8, "upper_mark_eV": -0.5}, "Co 3d": {"electrons_per_atom": 7.8, "centre_eV": -1.83, "lower_mark_eV": -3.0, "upper_mark_eV": -0.9}, "In 5s": {"electrons_per_atom": 1.2, "centre_eV": -5.74, "lower_mark_eV": -7.4, "upper_mark_eV": -3.0}, "In 5p": {"electrons_per_atom": 2.3, "centre_eV": -2.04, "lower_mark_eV": -5.3, "upper_mark_eV": -0.5}}, "states_at_the_fermi_level_per_eV_per_atom": 0.44, "mean_states_per_eV_per_atom_in_ranges_from_the_fermi_level": {"−1.5 to 0 eV": 1.19, "−0.3 to 0 eV": 0.45, "0 to 0.3 eV": 0.44, "0 to 1.5 eV": 0.53}, "shares_at_the_fermi_level_percent": {"Y 4d": 50, "Co 3d": 16, "In 5p": 13, "In 5s": 1, "the rest": 20}, "states_at_the_fermi_level_per_eV_per_atom_of_its_element": {"Y 4d": 0.44, "Co 3d": 0.22, "In 5s": 0.018, "In 5p": 0.35}}, "structure": {"cell": {"a": 3.465, "c": 10.997}, "sites": [["Y", "1a", 0, 0, 0], ["Y", "2g", 0, 0, 0.3025], ["Co", "2h", 0.5, 0.5, 0.1587], ["In", "1d", 0.5, 0.5, 0.5]], "relaxed_in": "r²SCAN", "starting_structure": "a guess, made by putting other elements into a known structure and scaling its cell"}, "ground_state": {"method": "r²SCAN", "program": "our DFT code", "energy_above_hull_meV_per_atom": 36, "magnetic_order": "ferromagnetic"}, "notes_on_the_results": {"notes": ["Within 1.5 eV of the Fermi level the density of states, per eV and atom and averaged over about 0.1 eV, is highest (2.10) at −1.15 eV. It stays above half of that from −1.48 to −0.73 eV. Within 1.5 eV of the Fermi level it is lowest (0.38) at +0.80 eV."]}, "run_times": {"this_property": ["Our DFT code, r²SCAN single point with density of states (6 atoms, 400 k-points, 2,166-point k-mesh for the density of states, spin-polarised): 32 s on 16 vCPUs (AMD EPYC)."]}}